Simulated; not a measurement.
{"formula": "BaSe", "space_group": "Fm-3m", "property": "the optical frequencies, with the atoms that move in each", "method": {"name": "lattice dynamics at Γ, starting from the crystal as relaxed in MS2", "program": "VASP 6.6.1", "run_in": "MS2", "as_run": ["VASP calculated the vibrations at Γ from displacements in MS2, for the relaxed crystal."], "in_general": "The harmonic frequencies at the zone centre of the primitive cell are calculated in the ground state's own method and magnetic order, for a metal or an insulator. They leave out the longitudinal shift, anharmonicity and the rest of the zone, so they can't show that a crystal is stable. Against 15 or more crystals' measurements, r²SCAN's and HSE06's highest frequency was typically 2 or 3% off, more if soft. Our DFT code gives the force constants, or VASP the forces on displaced atoms, from which our own scripts take them. The scripts impose the crystal's symmetry and the acoustic sum rule, and find the modes."}, "notes": ["VASP calculated the vibrations at Γ from displacements in MS2, for the relaxed crystal."], "values": {"lowest_optical_vibration_at_Γ_in_cm⁻¹": 105, "highest_vibration_at_Γ_without_the_longitudinal_shift_in_cm⁻¹": 105}, "structure": {"cell": {"a": 6.623}, "sites": [["Ba", "4a", 0, 0, 0], ["Se", "4b", 0.5, 0.5, 0.5]], "relaxed_in": "MS2", "starting_structure": "a measured one from the Crystallography Open Database"}, "notes_on_the_results": {"notes": ["Optical vibrations at Γ in cm⁻¹: 105 (×3). Its kinetic energy is 63% Se and 37% Ba. In a polar crystal these are the transverse frequencies.", "Each element's frequency in cm⁻¹, if one of its atoms moved in every primitive cell, all in step, with the other atoms held, as a root mean square over sites and directions: Ba 63 and Se 83. The root mean square of all the frequencies at Γ, with the three acoustic ones as zero, is 74 cm⁻¹."]}, "run_times": {"this_calculation": ["VASP, MS2 forces in one displaced cell for Γ phonons, 2 runs (2 atoms, 6×6×6 k-mesh): 24 s each on 16 vCPUs (AMD EPYC)."]}}